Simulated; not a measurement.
{"fragment": "Rh(EtCp)(cod)", "formula": "RhC15H21", "covered_by": "NH*, 9 in the cell, or 5.7 a nm²", "abbreviations": {"EtCp": "ethylcyclopentadienyl, C7H9", "cod": "1,5-cyclooctadiene, C8H12"}, "face": "Rh(111)", "about": "Part of a network of reactions for the thermal atomic layer deposition of Rh on itself. The slab was cut from the crystal at rev-vdW-DF2's lattice (a = 3.811 Å), and is 6.6 Å thick, with its lowest 50% of atoms held. In rev-vdW-DF2's tests of this slab with Cl, CO and an adatom, a finer k-mesh than the energies' moved an energy of adsorption by up to 0.01 eV (0.6%), a wider cell (where the site was the same) by 0.04 eV (2.1%), and more held layers by 0.06 eV (3.0%), where the percentages are of those energies' mean size. The clean slab has no moment in rev-vdW-DF2, but r²SCAN+rVV10 has a magnetic state that is 3 meV an atom lower, which isn't used.", "method": "Plane-wave PAW DFT in our DFT code. rev-vdW-DF2 made the structures and vibrations, from starts that learned potentials proposed, and r²SCAN+rVV10, optB88-vdW and RPBE are single points on those structures. optB88-vdW is close kin to rev-vdW-DF2, so their agreement shows little. RPBE has no dispersion, so it binds large fragments too weakly, to the slab and to each other. A star marks what is adsorbed. Energies are electronic, with no zero-point energy unless they say so. PET-MAD ran with D3 dispersion. The slab is Rh100, with its lowest 50 atoms held, in a cell of 1.57 nm² by 30 Å, with a dipole correction. Its k-mesh is 2×2 shifted for structures and 3×3 for energies, which are extrapolated from a Gaussian smearing of 0.2 eV. Each energy had a search for lower electronic states. rev-vdW-DF2's also tested for a magnet, and the other methods have spin only where it found one. In a bond or a structure the slab's atoms are marked (s) and the layer's (l), and z is from the slab's highest atom under the layer alone. Atoms count as bonded within 1.22 times the sum of their covalent radii plus 0.1 Å, and hollows of different stacking aren't told apart. Wavenumbers are with the slab held still, so by the reduced mass the stretch of a bond to one of its atoms is too low, by up to about half where that atom is much the lighter. The layer is held still too, so the stretch of a heavy atom's bond to one of its light atoms can be several times too low. The layer's copies are spectators, and whatever the equation names is added to them. Every structure has that same count, which stay whole on the slab but are arranged anew, and its energy is taken against the layer alone, as its own search arranged it, which needn't be the lowest way. What is added can squeeze the spectators into the rest of a small cell, which can cost more than on a wide face at this coverage. Only a metal atom that is added, bare or in a complex, may bond to spectators, and not if one of its ligands is their like. Any other bond to one counts as another species, and so as another step. Whether such a layer would form, or last at a process's temperature, isn't tested here.", "the_layer_alone_in_rev-vdW-DF2": {"copies_by_their_bonds": {"N to 3 Rh": 9}}, "known_errors": ["Against 9 binding energies of H, O and small molecules on Ru, Rh and Ir, derived from measurements, the mean absolute error was 0.33 eV (29% of the mean size) in rev-vdW-DF2, 0.49 (43%) in r²SCAN+rVV10, 0.33 (29%) in optB88-vdW and 0.29 (25%) in RPBE. In rev-vdW-DF2, all of them were too strong. RPBE's error is mostly that of NH₃ and two alkanes, which it binds too weakly or not at all. In rev-vdW-DF2, 7 differences between them of over 0.2 eV (0.61 on average) were 25% off, and 100% had the right sign. So rev-vdW-DF2 missed our pass mark (0.2 eV and 25%, with differences under 50% off and 85% right in sign). Trends between faces are barely tested. No measured case had a halogen, a precursor or a large ligand, or was on Mo or a compound.", "In all 26 whole reactions that were checked against tabulated enthalpies (of metal halides, carbonyls and RuO₄), all four methods put the way from the gaseous precursor to the film too far uphill, by a mean 1.6 to 1.9 eV a molecule (47% to 57% of the mean size). Their spread doesn't show this error, and how it's shared among the steps is unknown.", "That check is of clean faces. Among spectators only two values were checked, water's binding among O on Ru and CO's barrier to burning among O on Rh (with 0.44 of a layer, against the measured 0.5), and the mean absolute error was 0.18 eV (20% of the mean size) in rev-vdW-DF2, 0.33 (37%) in r²SCAN+rVV10, 0.18 (21%) in optB88-vdW and 0.27 (30%) in RPBE. These are too few for a pass.", "A lower arrangement may exist. A fragment that is no step's reactant has seldom had such a start.", "Of 161 random states and tops on covered faces, a search twice as long from another seed found one lower by over 0.1 eV for 29 (18%), by 1.12 eV at most, and only a higher one for 25. It found one for 1 of the 2 that had none.", "In 14 random cases with no spin in the narrower cells, VASP's r²SCAN+rVV10 gave the saddles' heights over their two ends within 0.008 eV of this program's on average (1.0% of their mean size), and 0.04 eV at worst."], "search": "The learned potential PET-MAD relaxed 56 starts, and then 32 changes to the lowest. The starts brought the free molecule down onto the layer or into a hole in it, or took its poses from the clean face, so a lower form may lie behind a barrier. Another learned potential relaxed the lowest again. DFT relaxed 5 of the proposed structures.", "reaction": "Rh(EtCp)(cod)(g) → Rh(EtCp)(cod)*", "its_energy_eV": {"covered": {"rev-vdW-DF2": -1.0, "r²SCAN+rVV10": -1.26, "optB88-vdW": -1.24, "RPBE": 0.47, "range": "1.73 eV, 174% of their mean size (0.26 eV without RPBE)", "signs": "differ, but only by RPBE's"}, "clean": {"rev-vdW-DF2": -1.56, "r²SCAN+rVV10": -1.96, "optB88-vdW": -1.63, "RPBE": 0.37}}, "rise_from_the_clean_face_eV": {"rev-vdW-DF2": 0.56, "r²SCAN+rVV10": 0.7, "optB88-vdW": 0.38, "RPBE": 0.09, "range": "0.61 eV, 141% of their mean size (0.32 eV without RPBE)", "signs": "agree"}, "in_rev-vdW-DF2": {"bonded": "it lies clear of the slab", "bonded_on_the_clean_face": "C to 1 Rh (×2)", "bonds_to_the_slab_Å": "none, and the nearest contact is 2.93 Å", "own_bonds_Å": {"C2–C6": 1.53, "Rh1–C9": 2.26, "C6–C9": 1.5, "Rh1–C10": 2.29, "C9–C10": 1.45, "Rh1–C12": 2.28, "C10–C12": 1.41, "Rh1–C14": 2.22, "C12–C14": 1.44, "Rh1–C16": 2.27, "C9–C16": 1.43, "C14–C16": 1.43, "Rh1–C18": 2.14, "Rh1–C20": 2.12, "C18–C20": 1.43, "C20–C22": 1.52, "C22–C25": 1.54, "Rh1–C28": 2.13, "C25–C28": 1.52, "Rh1–C30": 2.12, "C28–C30": 1.43, "C30–C32": 1.51, "C18–C35": 1.53, "C32–C35": 1.54}, "bader_charge_e": -0.02, "bader_charges_e": {"Rh1": 0.47, "C2": 0.02, "C6": 0.07, "C9": -0.09, "C10": -0.1, "C12": -0.09, "C14": -0.12, "C16": -0.12, "C18": -0.11, "C20": -0.09, "C22": 0.06, "C25": 0.06, "C28": -0.09, "C30": -0.08, "C32": 0.05, "C35": 0.03}, "work_function_eV": {"the_layer_alone": 3.68, "with_it": 3.63}, "wavenumbers_cm-1": "26 31 35 44 46 61 67 97 117 120 164 172 190 228 239 261 278 300 316 346 361 387 391 419 470 479 505 574 580 594 622 683 689 758 767 774 801 813 817 823 834 851 860 868 878 883 897 956 957 968 974 988 995 1015 1024 1038 1042 1059 1062 1071 1140 1157 1166 1187 1193 1218 1220 1229 1244 1281 1285 1300 1311 1311 1338 1347 1349 1353 1365 1397 1412 1425 1427 1435 1438 1443 1447 1449 1458 1463 2862 2878 2907 2910 2924 2936 2938 2944 2950 2953 2976 2981 2996 2999 3005 3008 3025 3096 3123 3131 3141", "to_the_nearest_spectators_Å": ["H17–H(l) 2.10", "H34–H(l) 2.13", "H19–H(l) 2.39"], "structure_Å": "Rh1 0.00 0.00 4.77; C2 2.23 -3.27 4.10; H3 2.41 -4.30 4.44; H4 2.92 -3.07 3.26; H5 1.21 -3.22 3.69; C6 2.43 -2.28 5.25; H7 3.48 -2.31 5.58; H8 1.83 -2.59 6.12; C9 2.09 -0.85 4.91; C10 2.00 0.24 5.85; H11 2.11 0.14 6.93; C12 1.74 1.43 5.14; H13 1.60 2.42 5.58; C14 1.64 1.10 3.75; H15 1.46 1.78 2.92; C16 1.92 -0.30 3.60; H17 1.97 -0.83 2.65; C18 -1.76 0.47 3.65; H19 -1.47 0.86 2.66; C20 -1.64 1.35 4.76; H21 -1.26 2.36 4.55; C22 -2.46 1.25 6.03; H23 -2.01 1.92 6.77; H24 -3.49 1.64 5.86; C25 -2.49 -0.18 6.59; H26 -2.62 -0.14 7.68; H27 -3.37 -0.73 6.21; C28 -1.22 -0.94 6.25; H29 -0.59 -1.18 7.11; C30 -1.09 -1.79 5.11; H31 -0.39 -2.63 5.21; C32 -2.16 -2.00 4.06; H33 -2.94 -2.70 4.42; H34 -1.67 -2.48 3.19; C35 -2.78 -0.67 3.59; H36 -3.12 -0.79 2.55; H37 -3.67 -0.42 4.18; H(l) 3.93 -1.41 2.15; H(l) -2.79 -3.91 2.10; H(l) -1.31 3.19 2.16"}, "notes": ["Rh(EtCp)(cod)* is bound differently on the clean face (C to 1 Rh (×2)), so the two faces' values are of unlike states."], "run_times": ["a search for a fragment's layers with the learned potential PET-MAD (162 atoms): 2,649 s on 16 vCPUs (AMD EPYC).", "anneals by molecular dynamics, and relaxations with a learned potential, and not DFT (118 atoms): 111 s on one shared H100.", "relaxations with a learned potential, and not DFT, 2 runs (118 to 155 atoms): 1 to 2 s each on one shared H100.", "rev-vdW-DF2 relaxation of a slab in our DFT code, 9 runs (118 to 155 atoms): 83 to 1,469 s each on 16 vCPUs (AMD EPYC, Intel Xeon).", "rev-vdW-DF2 single point on a slab in our DFT code, with a search for lower electronic states, 3 runs (118 atoms): 119 to 1,979 s each on 16 vCPUs (AMD EPYC, Intel Xeon).", "a search for a fragment's poses with the learned potential PET-MAD (137 atoms): 1,999 s on 16 vCPUs (Intel Xeon).", "a search for a fragment's poses among spectators with the learned potential PET-MAD (155 atoms): 730 s on 16 vCPUs (AMD EPYC).", "r²SCAN+rVV10 single point on a slab in our DFT code, with a search for lower electronic states, 2 runs (118 to 155 atoms): 585 to 658 s each on 16 vCPUs (AMD EPYC).", "optB88-vdW single point on a slab in our DFT code, with a search for lower electronic states, 2 runs (118 to 155 atoms): 117 to 132 s each on 16 vCPUs (AMD EPYC).", "RPBE single point on a slab in our DFT code, with a search for lower electronic states, 2 runs (118 to 155 atoms): 104 to 192 s each on 16 vCPUs (AMD EPYC, Intel Xeon).", "a run of our DFT code that needed more memory (155 atoms): 593 s on 16 vCPUs (Intel Xeon).", "rev-vdW-DF2 single point on a slab in our DFT code, with a search for lower electronic states (155 atoms): 950 s on 32 vCPUs (AMD EPYC).", "rev-vdW-DF2 force constants of an adsorbate by finite differences in our DFT code, 7 runs (155 atoms): 1,252 to 3,348 s each on 16 vCPUs (AMD EPYC, Intel Xeon)."]}